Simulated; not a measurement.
{"formula": "Ba2PdAuAl6", "space_group": "R-3m", "property": "electric field gradients and quadrupole couplings", "method": {"name": "r²SCAN", "program": "our DFT code", "known_error": "These runs use's own PAW data, which differ from the ground state's."}, "notes": ["The gradients are for atoms at rest. Vzz is the tensor's principal value of largest size. A coupling is the size of eQVzz/h, for the isotope's tabulated quadrupole moment Q (Stone, IAEA, INDC(NDS)-0833, 2021).", "Spin–orbit coupling is left out, which can move the gradients at and beside Au. In our tests it moved some heavy elements' by next to nothing, and Bi's in Bi₂Se₃ by over half."], "caution": "Some of these results are doubtful; see the notes after them.", "values": {"sites": {"Ba": {"Vzz_1e21_V_per_m2": -12.3, "asymmetry": 0.0, "isotope": "137Ba", "quadrupole_coupling_size_MHz": 70.3, "highest_NQR_line_MHz": 35.2}, "Pd": {"Vzz_1e21_V_per_m2": -1.29, "asymmetry": 0.0, "isotope": "105Pd", "quadrupole_coupling_size_MHz": 20.6, "highest_NQR_line_MHz": 6.18}, "Au": {"Vzz_1e21_V_per_m2": -1.94, "asymmetry": 0.0, "Vzz_axis": "along c", "isotope": "197Au", "quadrupole_coupling_size_MHz": 25.7, "highest_NQR_line_MHz": 12.8}, "Al": {"Vzz_1e21_V_per_m2": -2.77, "asymmetry": 0.61, "isotope": "27Al", "quadrupole_coupling_size_MHz": 9.81, "highest_NQR_line_MHz": 2.77}}}, "structure": {"cell": {"a": 6.654, "c": 18.16}, "sites": [["Ba", "6c", 0, 0, 0.202], ["Pd", "3a", 0, 0, 0], ["Au", "3b", 0, 0, 0.5], ["Al", "18h", 0.1312, 0.8688, 0.6212]], "relaxed_in": "r²SCAN", "starting_structure": "a calculated one from the Alexandria database"}, "ground_state": {"method": "r²SCAN", "program": "our DFT code", "energy_above_hull_meV_per_atom": 40, "magnetic_order": "none"}, "notes_on_the_results": {"notes": ["At Au, a coarser mesh of k-points changes the gradient by 6%.", "By Löwdin's projections in our DFT code, Au's d orbitals hold 9.53 electrons, and dxy + dx²−y² − (dxz + dyz)/2 − dz² is +0.08, with z along the axis of Vzz. These counts move charge from anions to cations, so they compare only between sites with like neighbours, and to about 0.03 electron. A positive imbalance makes Vzz more positive, but uneven p orbitals, which aren't counted, often outweigh it.", "The gradient at Pd is what is left of large parts that cancel. In our repeats of gradients over 0.3 × 10²¹ V/m² that passed our other checks, our DFT code's and VASP's sizes differed by over a quarter at 3 of 36 sites of Pd.", "The gradient at Au is less sure than the known error says. Those of linear gold(I) were 11 to 38% too small, and those of square-planar gold(III) up to 1.9 mm/s off, most of all where the measured one is near zero.", "At Ba, Pd and Al, a coarser mesh of k-points may change the gradient by up to a quarter, or by 0.04 × 10²¹ V/m² where it is small."]}, "run_times": {"this_property": ["Our DFT code, r²SCAN single point with electric field gradients (10 atoms, 2,000 k-points): 48 s on 4 vCPUs (Intel Xeon).", "Our DFT code, r²SCAN single point with electric field gradients on a coarser k-mesh as a check (10 atoms, 1,024 k-points): 50 s on 4 vCPUs (Intel Xeon).", "Our DFT code, r²SCAN single point (10 atoms, 432 k-points): 20 s on 4 vCPUs (AMD EPYC).", "Together these used 7.9 vCPU-minutes."]}}